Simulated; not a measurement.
{"material": "amorphous In₁₀S₇₁Se₁₉", "family": "infrared chalcogenide glasses", "design": {"base": "S", "second": "Se", "second_percent": 19, "third": "In", "third_percent": 10, "fourth": null, "fourth_percent": 0}, "nominal_atomic_percent": {"In": 10.0, "S": 71.0, "Se": 19.0}, "method": "One cell of this glass, which learned potentials quenched from the melt and DFT then relaxed. One cell's values scatter about the glass's. The melts were cooled under a load, which was chosen to bring six trial glasses near their measured densities. So fast a quench leaves more disorder than a real glass has, and the composition may really crystallise or unmix. VASP then calculated the cells in r²SCAN+rVV10 at one k-point, without spin. A cell counts as relaxed if no force is over 0.15 eV/Å. A learned potential proposes how the ions follow a strain or a field, and directions in which it slides are pinned. That can leave one cell's modulus a fifth too high. The moduli are Voigt's averages, an upper bound. Neighbours are counted within 0.4 Å of the sum of their covalent radii but not across four-membered rings, and their means are over the atoms. The mean bond length averages each kind of bond's median. The formation energy is from the elements' crystals and molecules, whose runs had their own cutoff and k-meshes, with no correction. The electrons' responses are plain r²SCAN's. The spectrum is of independent electrons on a finer mesh, with the empty bands raised by HSE06's shift. Tauc's line is fitted where α is 100,000 to 400,000 per cm. The index is at 1550 nm, from that spectrum alone. The index leaves out the defects' absorption, below the Tauc gap or under 0.25 eV in r²SCAN. A nearly gapless cell's index can be a fifth from the others'.", "check_against_measurements": {"summary": "Against measurements on chalcogenide films and glasses, this method's mean error, and its root-mean-square error in a change, were: density 3% low and 4% (32 cases, and 1 with no value); Young's modulus 14% low and 20% (32 cases); index 7% high and 11% (18 cases); dielectric constant κ 4% high and 24% (8 cases, and 2 with no value); Tauc gap 22% low and 29% (27 cases). Over amorphous materials of all sorts, they were 1% high and 2% for 50 bond lengths, and 1% high and 13% for 53 coordination numbers. Between like materials the Tauc gap did no better than predicting no change. There were too few cases to judge dielectric constant κ. No formation energy or thermal conductivity was compared.", "properties": {"density": {"bar": "met", "least_change_taken_as_resolved": "10%"}, "Young's modulus": {"bar": "missed, with an error in a change of 20%, against a bar of 13% and 44% for predicting no change", "least_change_taken_as_resolved": "22%"}, "refractive index": {"bar": "missed, with an error in a change of 11%, against a bar of 3.5% and 22% for predicting no change", "least_change_taken_as_resolved": "13%"}, "mean bond length": {"bar": "missed, with an error in a change of 2.7% among films, against a bar of 2% and 22% for predicting no change", "least_change_taken_as_resolved": "4%"}, "mean coordination number": {"bar": "missed, with an error in a change of 13% (15% among films), against a bar of 10% and 69% for predicting no change", "least_change_taken_as_resolved": "17%"}}, "failed": {"Tauc gap, between like materials": "an error in a change of 29%, against a bar of 9% and 24% for predicting no change"}}, "atoms_in_the_cell": {"In": 10, "S": 71, "Se": 19}, "density_g_per_cm3": 2.978, "mean_coordination": 2.32, "mean_bond_length_angstrom": 2.281, "formation_energy_ev_per_atom": -0.042, "failures": ["It gave no elastic constants. The learned potential, which proposes the ions' moves, kept sliding into other minima."], "structure_from_the_learned_potential": {"cubic_cell_side_angstrom": 13.908, "positions_angstrom": {"In": [[3.531, 2.493, 9.028], [10.16, 11.575, 6.889], [6.691, 9.834, 7.886], [8.229, 12.0, 10.713], [6.871, 0.009, 7.637], [11.105, 9.493, 9.459], [2.432, 0.186, 6.297], [4.832, 12.68, 10.911], [1.35, 13.118, 9.74], [3.237, 10.869, 7.92]], "S": [[5.528, 13.011, 13.377], [13.576, 6.646, 3.825], [10.759, 2.9, 1.491], [6.341, 10.493, 10.285], [8.487, 9.086, 3.952], [0.308, 4.91, 8.078], [7.889, 4.681, 12.168], [9.674, 4.031, 2.719], [9.055, 7.189, 3.534], [10.756, 10.462, 12.685], [13.015, 7.695, 2.006], [8.047, 0.597, 2.333], [9.243, 2.728, 4.478], [0.836, 11.518, 0.395], [12.766, 3.37, 1.641], [2.165, 0.56, 3.822], [10.714, 9.199, 7.073], [3.987, 4.306, 10.71], [5.858, 2.287, 13.117], [6.645, 1.843, 2.935], [13.811, 12.573, 12.861], [1.662, 10.284, 3.843], [13.505, 0.534, 13.826], [4.669, 2.097, 5.648], [11.436, 4.229, 6.349], [5.664, 2.365, 7.463], [12.41, 7.44, 5.183], [13.061, 0.285, 9.533], [4.429, 5.412, 7.815], [13.769, 8.606, 11.635], [4.65, 9.597, 2.754], [4.582, 8.676, 13.061], [8.223, 7.942, 8.434], [4.487, 12.961, 7.17], [4.766, 5.562, 5.721], [6.866, 6.87, 9.583], [9.388, 2.141, 10.754], [10.831, 9.186, 0.28], [10.333, 11.868, 9.466], [8.963, 2.874, 8.806], [5.316, 7.801, 3.378], [13.54, 9.141, 6.082], [1.149, 12.137, 7.363], [11.64, 12.164, 1.698], [1.897, 7.505, 8.805], [12.343, 4.062, 8.165], [2.476, 2.77, 13.596], [12.707, 13.473, 2.89], [0.117, 6.613, 0.659], [9.869, 11.816, 2.593], [0.084, 6.977, 8.491], [2.128, 3.936, 4.331], [10.727, 7.269, 10.535], [2.603, 9.316, 2.355], [1.938, 4.419, 2.378], [6.968, 0.491, 13.289], [13.22, 1.912, 10.733], [7.159, 3.67, 13.813], [11.709, 13.372, 6.245], [1.492, 8.897, 5.459], [5.99, 6.756, 1.663], [9.74, 3.883, 11.716], [3.505, 3.496, 1.281], [9.345, 7.598, 13.873], [9.646, 0.929, 3.848], [2.849, 5.744, 5.151], [6.335, 5.188, 8.524], [13.506, 9.849, 10.045], [3.099, 0.696, 10.708], [6.844, 0.106, 10.12], [1.709, 2.232, 7.43]], "Se": [[4.504, 8.918, 6.987], [9.19, 12.047, 13.107], [2.787, 11.032, 10.547], [6.381, 9.556, 13.783], [9.98, 5.885, 6.982], [12.001, 1.371, 12.509], [10.41, 10.241, 4.123], [12.87, 4.841, 13.851], [12.768, 6.721, 11.007], [3.412, 12.968, 2.745], [2.211, 4.32, 11.992], [5.827, 0.546, 4.622], [7.638, 11.726, 6.325], [9.278, 1.204, 7.469], [2.698, 12.838, 0.553], [8.404, 5.92, 5.296], [4.388, 6.604, 0.259], [8.015, 8.426, 12.427], [13.034, 12.393, 4.779]]}}, "structure_relaxed_by_dft": {"cubic_cell_side_angstrom": 14.004, "positions_angstrom": {"In": [[3.48, 2.517, 9.228], [10.335, 11.701, 6.995], [6.774, 9.964, 7.799], [8.192, 12.024, 10.842], [7.114, 0.126, 7.835], [11.11, 9.542, 9.596], [2.538, 0.125, 6.564], [4.771, 12.797, 10.3], [1.281, 13.068, 9.91], [3.143, 10.71, 8.006]], "S": [[5.278, 12.6, 13.401], [13.674, 6.611, 3.807], [10.619, 3.101, 1.312], [6.282, 10.588, 10.196], [8.622, 9.329, 4.12], [0.461, 5.282, 7.909], [7.443, 4.43, 12.45], [9.625, 4.256, 2.583], [9.179, 7.442, 3.589], [10.698, 10.605, 12.854], [13.171, 7.659, 1.966], [8.169, 0.672, 2.539], [9.43, 2.994, 4.425], [1.001, 11.739, 0.407], [12.654, 3.431, 1.481], [2.371, 0.557, 4.03], [10.914, 9.301, 7.161], [3.992, 4.372, 10.839], [5.659, 1.787, 13.185], [6.76, 1.888, 3.152], [0.065, 12.774, 12.985], [1.59, 10.317, 3.635], [13.551, 0.62, 13.901], [4.684, 2.018, 5.929], [11.594, 4.214, 6.509], [5.688, 2.364, 7.729], [12.523, 7.447, 5.136], [13.128, 0.235, 9.552], [4.497, 5.519, 7.586], [13.95, 8.762, 11.715], [4.554, 9.725, 2.331], [4.702, 8.136, 12.882], [8.27, 8.053, 8.479], [4.584, 12.984, 7.657], [4.954, 5.576, 5.498], [6.776, 7.049, 9.523], [9.438, 2.295, 10.907], [10.929, 9.314, 0.306], [10.339, 11.945, 9.632], [8.924, 3.069, 8.999], [5.365, 8.158, 3.307], [13.686, 9.171, 5.996], [1.171, 12.147, 7.447], [11.875, 12.236, 1.776], [2.08, 7.821, 8.812], [12.666, 4.343, 8.21], [2.34, 2.728, 13.599], [12.919, 13.598, 2.948], [0.177, 6.567, 0.627], [10.078, 12.02, 2.643], [0.254, 7.333, 8.483], [2.243, 3.94, 4.36], [10.979, 7.235, 10.608], [2.521, 9.297, 2.157], [1.771, 4.011, 2.436], [6.539, 13.993, 13.897], [13.222, 1.853, 10.756], [6.778, 3.276, 0.003], [11.853, 13.561, 6.335], [1.516, 8.97, 5.27], [6.017, 6.803, 1.803], [9.425, 3.948, 12.038], [3.37, 3.175, 1.269], [9.531, 7.633, 0.047], [9.923, 1.214, 3.83], [3.116, 5.86, 4.772], [6.294, 5.322, 8.51], [13.51, 10.086, 10.239], [3.055, 0.629, 10.858], [6.926, 0.151, 10.371], [1.716, 2.231, 7.561]], "Se": [[4.607, 9.106, 6.715], [8.909, 11.965, 13.333], [2.81, 11.013, 10.651], [6.389, 9.239, 13.501], [10.049, 5.859, 7.017], [11.997, 1.262, 12.515], [10.536, 10.486, 4.242], [12.926, 4.906, 13.817], [13.077, 6.856, 11.014], [3.695, 13.187, 2.938], [2.203, 4.425, 12.124], [5.941, 0.597, 4.861], [7.791, 11.957, 6.414], [9.399, 1.469, 7.615], [2.84, 13.146, 0.764], [8.563, 6.079, 5.26], [4.382, 6.402, 0.496], [8.288, 8.147, 12.406], [13.247, 12.626, 4.898]]}}, "run_times": ["melt and quench on a learned NEP in LAMMPS, and an anneal on PET-MAD-S 1.6, 6 runs (100 atoms): 745 to 1,237 s each on 4 vCPUs (AMD EPYC, Intel Xeon).", "r²SCAN+rVV10 relaxation in VASP, 6 runs (100 atoms): 560 to 1,387 s each on 16 vCPUs (AMD EPYC, Intel Xeon).", "r²SCAN response to a field in VASP, 2 runs (100 atoms): 2,329 to 3,803 s each on 16 vCPUs (AMD EPYC).", "a step, with no result, 2 runs: 237 to 366 s each on 16 vCPUs (AMD EPYC).", "r²SCAN+rVV10 elastic constants in VASP, with no result, 3 runs: 328 to 393 s each on 16 vCPUs (AMD EPYC).", "HSE06 levels in VASP, 4 runs (100 atoms): 165 to 2,019 s each on 16 vCPUs (AMD EPYC).", "r²SCAN optical spectrum in VASP, 4 runs (100 atoms): 579 to 1,224 s each on 16 vCPUs (AMD EPYC).", "r²SCAN response to a field in VASP, with no result, 2 runs: 95 to 108 s each on 16 vCPUs (AMD EPYC).", "r²SCAN+rVV10 elastic constants in VASP, 3 runs (100 atoms): 1,129 to 1,829 s each on 16 vCPUs (AMD EPYC)."]}